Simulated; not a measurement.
{"formula": "BaF3", "space_group": "R-3m", "property": "relaxed structure and formation energy", "method": {"name": "r²SCAN", "program": "dft", "known_error": "On oxides and halides in our tests, it missed measured formation enthalpies by 0.07 eV per atom and volumes by 1% on average. Its competing phases and elements may have used any of our builds. Put on one zero, their energies agreed within 0.13 meV per atom in nine of ten, but about one magnetic run in fifty ended in another state."}, "notes": ["The hull is built from a list of measured and predicted phases of these elements, in the same method. Most of those were relaxed by a learned potential and then loosely by DFT, which in a few left the potential's cell as it was.", "A label such as F1 counts that element's sites, in the structure's order.", "The formation energy is relative to bcc Ba and F₂ molecules.", "Its gap is called direct or indirect in the zone of the magnetic cell, which is twice as large as the crystal's primitive cell and folds its bands.", "Where the moments lie on non-metals, the gap in r²SCAN can be far narrower than a hybrid functional's.", "r²SCAN can choose the wrong magnetic order, or give one to a crystal that really has none."], "caution": "Some of these results are doubtful; see the notes after them.", "structure": {"cell": {"a": 4.618, "c": 9.786}, "sites": [["Ba", "3a", 0, 0, 0], ["F", "3b", 0, 0, 0.5], ["F", "6c", 0, 0, 0.2732]], "relaxed_in": "r²SCAN", "before_relaxation": {"source": "a calculated one from the Materials Project", "space_group": "I4/mmm", "cell": {"a": 4.245, "c": 6.839}, "sites": [["Ba", "2a", 0, 0, 0], ["F", "2b", 0, 0, 0.5], ["F", "4d", 0, 0.5, 0.25]]}}, "values": {"formation_energy_eV_per_atom": -3.136, "energy_above_hull_meV_per_atom": 13, "cohesive_energy_eV_per_atom": 4.3, "band_gap_eV": 1.69, "gap_is_direct": false, "least_direct_gap_eV": 1.72, "density_g_per_cm3": 5.36, "volume_Å3_per_atom": 15.06, "magnetic_order": "antiferromagnetic", "kind_of_order_is_decided_in_this_method": false, "net_moment_μB_per_formula_unit": 0.0, "dimensions_of_bonding": 3, "is_polar": false, "nearest_neighbours_Å": {"F–F": 2.22, "Ba–F": 2.67}, "neighbours": {"Ba": "14 F (2 at 2.67, 6 at 2.73 and 6 at 3.13 Å)", "F1": "2 F at 2.22 Å (180° apart) and 6 Ba at 3.13 Å", "F2": "1 F at 2.22 Å and 4 Ba (1 at 2.67 and 3 at 2.73 Å)"}, "lowest_mixture_of_other_formulas": [{"formula": "BaF2", "space_group": "Fm-3m", "share_of_atoms": 0.75, "formation_energy_eV_per_atom": -4.183, "structure_is_from": "the Materials Project"}, {"formula": "F2", "space_group": "C2/c", "share_of_atoms": 0.25, "formation_energy_eV_per_atom": -0.048, "structure_is_from": "the Materials Project"}], "energy_above_that_mixture_meV_per_atom": 13}, "notes_on_the_results": {"notes": ["DFT reaches this structure both by itself and after a learned potential has taken the relaxation's first steps. No distortion of lower symmetry was looked for, except any that an order of spins or orbitals brings, so the crystal may be unstable against one.", "The crystal's relaxation began in space group I4/mmm with 4 atoms in the primitive cell, and didn't keep that symmetry.", "Through its 14 F, Ba shares faces with 12 Ba, and corners with 6 Ba.", "Another structure of this formula, one built by analogy with a form of SrF₃, in space group Pmmn, is level with the crystal, and its volume is about 11% larger.", "The magnetic order is undecided, since the lowest states are too close to rank with confidence.", "The gap depends on the order: in r²SCAN and on the same k-points, another state, with a net moment of 1.0 μB per formula unit, has a gap that is 0.25 eV narrower."]}, "run_times": {"relaxation_and_ground_state": ["The learned potential PET-MAD, first guess at the structure, which DFT may not use (4 atoms): 11 s on 4 vCPUs (Intel Xeon).", "r²SCAN single point, 27 runs: from 4 s (4 atoms, 144 k-points, spin-polarised) to 19 s (16 atoms, 108 k-points, spin-polarised, light settings) on 4 vCPUs, summing to 3.8 min.", "r²SCAN single point, 4 runs (spin-polarised): from 9 s (16 atoms, 128 k-points, light settings) to 44 s (16 atoms, 1,024 k-points) on 16 vCPUs (AMD EPYC), summing to 1.9 min.", "r²SCAN relaxation, 2 runs (4 atoms, spin-polarised): 6 s (245 k-points, 4 steps) and 11 s (600 k-points, 6 steps) on 4 vCPUs (Intel Xeon).", "r²SCAN relaxation, 8 runs (spin-polarised): from 6 s (8 atoms, 147 k-points, 2 steps) to 23 s (16 atoms, 192 k-points, 12 steps) on 16 vCPUs, summing to 1.9 min.", "r²SCAN single point with band energies, 3 runs (8 atoms, 2,048 k-points, spin-polarised): from 35 s (bands at 72 k-points) to 38 s (bands at 15 k-points) on 16 vCPUs (AMD EPYC), summing to 1.9 min.", "Together these used 1.8 vCPU-hours."]}}